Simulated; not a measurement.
{"formula": "VFeCoRh", "space_group": "I-4m2", "property": "magnetic ground state among collinear orders", "method": {"name": "r²SCAN", "program": "dft", "known_error": "On metals of V to Ni other than oxides and halides in our tests, it told rightly whether a magnet has a net moment or is an antiferromagnet in 82 of 96, made strong magnets' net moments 14% too large on average, and gave moments to 13 of 22 that have no magnetic order. Its competing phases and elements may have used any of our builds. Put on one zero, their energies agreed within 0.13 meV per atom in nine of ten, but about one magnetic run in fifty ended in another state."}, "notes": ["The moments are spins alone, and a site's is that within a sphere whose radius is about 0.4 of its atom's shortest bond.", "Moments that are too large can reverse the polarisation's sign, as they do in iron.", "r²SCAN puts the magnetic metals Cr, Fe and Co too low in energy beside many of their compounds, so one that has been made can seem unstable, most of all where that element is among its competing phases.", "In our tests r²SCAN made most magnetic metals' net moments too large, a few by over half. A weak moment can be several times too large, and even a large one may not be real."], "caution": "Some of these results are doubtful; see the notes after them.", "values": {"magnetic_order": "ferrimagnetic", "kind_of_order_is_decided_in_this_method": true, "net_moment_μB_per_formula_unit": 3.32, "magnetisation_T": 0.77, "site_moments_μB": {"V": -1.33, "Fe": 2.87, "Co": 1.81, "Rh": 0.37}, "spin_polarisation_at_fermi_level_percent": -46, "list_of_orders": [{"order": "the ground state's order (spins opposed in all of the Fe–V pairs at 2.59 Å, all of the Co–V pairs at 2.62 Å and none of the Co–Fe pairs at 2.62 Å)", "energy_meV_per_magnetic_atom": 0}, {"order": "spins opposed in all of the Fe–V pairs at 2.59 Å, half of the Co–V pairs at 2.62 Å and half of the Co–Fe pairs at 2.62 Å", "energy_meV_per_magnetic_atom": 77}, {"order": "spins opposed in 1/4 of the Co–Fe pairs at 2.62 Å (0.1 μB on V and 1.4 μB on Co)", "energy_meV_per_magnetic_atom": 125}, {"order": "Co opposed to Fe (spins opposed in all of the Fe–V pairs at 2.59 Å, none of the Co–V pairs at 2.62 Å and all of the Co–Fe pairs at 2.62 Å) (0.5 μB on V and 1.2 μB on Co)", "energy_meV_per_magnetic_atom": 137}]}, "structure": {"cell": {"a": 3.668, "c": 7.465}, "sites": [["V", "2a", 0, 0, 0], ["Fe", "2b", 0, 0, 0.5], ["Co", "2c", 0, 0.5, 0.25], ["Rh", "2d", 0, 0.5, 0.75]], "relaxed_in": "r²SCAN", "starting_structure": "a calculated one from the Alexandria database"}, "ground_state": {"method": "r²SCAN", "program": "dft", "energy_above_hull_meV_per_atom": 162}, "notes_on_the_results": {"notes": ["By their coarse meshes of k-points, the list's energies can be several meV off.", "The polarisation is averaged over about 0.1 eV, and is negative since it favours the minority spin.", "Spins are opposed in all of the Fe–V pairs at 2.59 Å and in none of the Co–Fe pairs at 2.62 Å.", "This is the lowest state found from 14 collinear starts. The list's distances and energies, per V or Fe or Co atom, are from rougher runs with fewer k-points, on the structure relaxed from parallel spins. Some spins of a parallel start turned over by themselves, so there is no relaxed parallel state to compare with. The list leaves out further states, from +135 up."]}}